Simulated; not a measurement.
{"formula": "Ti2InC", "space_group": "P6_3/mmc", "property": "relaxed structure and ground state", "method": {"name": "optB88-vdW", "program": "VASP 6.6.1", "in_general": "The crystal is relaxed with density functional theory in VASP, a plane-wave PAW code, using optB88-vdW, a nonlocal van der Waals functional, with spin. DFT starts from a learned potential's guess (PET-MAD or PET-OMat) where that lies near the starting structure, and from the starting structure too where the guess goes far. A few collinear magnetic orders are tried wherever a moment survives, and the relaxation keeps the starting symmetry unless such an order lowers it. All this is at 0 K, for perfectly ordered crystals, without zero-point energy, spin–orbit coupling or a Hubbard U. VASP gives the energies, forces and stresses, and our own optimiser moves the atoms and the cell, with the stress corrected for the finite cutoff."}, "values": {"volume_Å3_per_atom": 15.09, "density_g_per_cm3": 6.12, "formation_energy_eV_per_atom": -0.725, "band_gap_eV": 0.0, "magnetic_order": "none"}, "structure": {"cell": {"a": 3.142, "c": 14.121}, "sites": [["Ti", "4f", "1/3", "2/3", 0.5787], ["In", "2c", "1/3", "2/3", 0.25], ["C", "2a", 0, 0, 0]], "relaxed_in": "optB88-vdW", "starting_structure": "a calculated one from the Materials Project", "before_relaxation": {"space_group": "P6_3/mmc", "cell": {"a": 3.136, "c": 14.131}, "sites": [["Ti", "4f", "1/3", "2/3", 0.5788], ["In", "2c", "1/3", "2/3", 0.25], ["C", "2a", 0, 0, 0]]}}, "notes_on_the_results": {"notes": ["Relaxed Ti₂InC: space group P6_3/mmc, 8 atoms in the primitive cell, 15.09 Å³ per atom, 6.12 g/cm³", "Neighbours: Ti has 3 C at 2.13 Å, 9 Ti (3 at 2.87 and 6 at 3.14 Å) and 3 In at 3.02 Å. In has 6 Ti at 3.02 Å and 6 In at 3.14 Å [anticuboctahedron]. C has 6 Ti at 2.13 Å [CTi₆ octahedron, angles 85 to 95°].", "Formation energy: −0.725 eV per atom, from hcp Ti (space group P6_3/mmc), tetragonal In (space group I4/mmm) and graphite (space group P6_3/mmc).", "Magnetism: no moments. No lower state came from starting with parallel spins.", "Band gap (optB88-vdW): none, so it is a metal. The density of states at the Fermi level, averaged over about 0.1 eV, is 0.30 per eV per atom."]}, "run_times": {"this_calculation": ["VASP, optB88-vdW single point, 4 runs (8 atoms): from 48 s (300 k-points, light settings) to 1.9 min (507 k-points) on 16 vCPUs, summing to 5.0 min.", "The learned potential PET-OMat, finite-difference Hessian to precondition DFT's relaxation (8 atoms): 9 s on 4 vCPUs (AMD EPYC).", "VASP, optB88-vdW relaxation (8 atoms, 300 k-points, 4 steps): 4.0 min on 16 vCPUs (AMD EPYC).", "VASP, optB88-vdW single point with band energies (8 atoms, 441 k-points, bands at 114 k-points): 3.7 min on 16 vCPUs (AMD EPYC).", "Together these used 3.4 vCPU-hours."]}}